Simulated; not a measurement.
{"formula": "C8H2Cl2O4Zn", "space_group": "P2_1/c", "property": "electric field gradients and quadrupole couplings", "method": {"name": "r²SCAN+rVV10", "program": "dft", "known_error": "In our tests on 74 crystals, 83 quadrupole couplings of various elements lay typically 10% from the measured ones, and within 25% four times in five, though small ones can be far off."}, "notes": ["The gradients are for atoms at rest. Vzz is the tensor's principal value of largest size. A coupling is the size of eQVzz/h, for the isotope's tabulated quadrupole moment Q (Stone, IAEA, INDC(NDS)-0833, 2021). A site's number counts its element's sites in the structure's order.", "Our tests had no ²H. Where water or a CH₃, NH₃ or NH₄ group turns, a measured coupling is an average, and can be far smaller.", "The remaining notes are on the crystal's structure and ground state.", "The gap in r²SCAN+rVV10 is typically 20 to 30% too narrow, by our tests."], "caution": "Some of these results are doubtful; see the notes after them.", "values": {"sites": {"Zn": {"Vzz_1e21_V_per_m2": 5.26, "asymmetry": 0.69, "isotope": "67Zn", "quadrupole_coupling_size_MHz": 15.5, "highest_NQR_line_MHz": 4.33}, "H1": {"Vzz_1e21_V_per_m2": 2.87, "asymmetry": 0.06, "isotope": "2H", "quadrupole_coupling_size_MHz": 0.198, "highest_NQR_line_MHz": 0.152}, "H2": {"Vzz_1e21_V_per_m2": 2.81, "asymmetry": 0.09, "isotope": "2H", "quadrupole_coupling_size_MHz": 0.194, "highest_NQR_line_MHz": 0.15}, "C1": {"Vzz_1e21_V_per_m2": 3.88, "asymmetry": 0.47}, "C2": {"Vzz_1e21_V_per_m2": 3.97, "asymmetry": 0.42}, "C3": {"Vzz_1e21_V_per_m2": 1.72, "asymmetry": 0.51}, "C4": {"Vzz_1e21_V_per_m2": 2.53, "asymmetry": 0.33}, "C5": {"Vzz_1e21_V_per_m2": 2.83, "asymmetry": 0.21}, "C6": {"Vzz_1e21_V_per_m2": 2.23, "asymmetry": 0.3}, "C7": {"Vzz_1e21_V_per_m2": -2.83, "asymmetry": 0.91}, "C8": {"Vzz_1e21_V_per_m2": -3.05, "asymmetry": 0.53}, "O1": {"Vzz_1e21_V_per_m2": -11.0, "asymmetry": 0.93, "isotope": "17O", "quadrupole_coupling_size_MHz": 6.79, "highest_NQR_line_MHz": 1.81}, "O2": {"Vzz_1e21_V_per_m2": -14.5, "asymmetry": 0.61, "isotope": "17O", "quadrupole_coupling_size_MHz": 8.96, "highest_NQR_line_MHz": 2.53}, "O3": {"Vzz_1e21_V_per_m2": -11.8, "asymmetry": 0.88, "isotope": "17O", "quadrupole_coupling_size_MHz": 7.28, "highest_NQR_line_MHz": 1.96}, "O4": {"Vzz_1e21_V_per_m2": -12.0, "asymmetry": 0.81, "isotope": "17O", "quadrupole_coupling_size_MHz": 7.43, "highest_NQR_line_MHz": 2.03}, "Cl1": {"Vzz_1e21_V_per_m2": 36.4, "asymmetry": 0.13, "Vzz_axis": "towards a neighbouring C", "isotope": "35Cl", "quadrupole_coupling_size_MHz": 71.8, "highest_NQR_line_MHz": 36.0}, "Cl2": {"Vzz_1e21_V_per_m2": 36.6, "asymmetry": 0.17, "Vzz_axis": "towards a neighbouring C", "isotope": "35Cl", "quadrupole_coupling_size_MHz": 72.2, "highest_NQR_line_MHz": 36.3}}}, "structure": {"cell": {"a": 16.872, "b": 7.081, "c": 7.336, "beta": 98.01}, "sites": [["Zn", "4e", 0.0646, 0.2329, 0.1554], ["H", "4e", 0.2202, 0.1477, 0.9611], ["H", "4e", 0.3044, 0.4812, 0.041], ["C", "4e", 0.0951, 0.5914, 0.4025], ["C", "4e", 0.1478, 0.5086, 0.941], ["C", "4e", 0.181, 0.6402, 0.4516], ["C", "4e", 0.2051, 0.6712, 0.9713], ["C", "4e", 0.2385, 0.4983, 0.48], ["C", "4e", 0.2851, 0.6269, 0.0236], ["C", "4e", 0.3184, 0.5418, 0.5327], ["C", "4e", 0.3419, 0.7308, 0.5575], ["O", "4e", 0.0492, 0.7271, 0.3477], ["O", "4e", 0.0712, 0.0776, 0.9158], ["O", "4e", 0.1111, 0.0364, 0.572], ["O", "4e", 0.1466, 0.0775, 0.2907], ["Cl", "4e", 0.3878, 0.1375, 0.0695], ["Cl", "4e", 0.4393, 0.7076, 0.132]], "relaxed_in": "r²SCAN+rVV10", "starting_structure": "a measured one from the Crystallography Open Database"}, "ground_state": {"method": "r²SCAN+rVV10", "program": "dft", "energy_above_hull_meV_per_atom": 252, "magnetic_order": "none"}, "notes_on_the_results": {"notes": ["By Löwdin's projections, Cl1's p orbital along the axis of Vzz holds 1.25 electrons, and the two across it 1.93 each on average; Cl2's p orbital along the axis of Vzz holds 1.25 electrons, and the two across it 1.93 each on average. These counts move charge from anions to cations, so they compare only between sites with like neighbours, and to about 0.03 electron. In our tests such counts followed large changes of a gradient, but not always those of about 10%.", "Where the asymmetry is near 1, Vzz's sign and axis say little."]}, "run_times": {"this_property": ["r²SCAN+rVV10 single point with electric field gradients (68 atoms, 50 k-points): 38 s on 16 vCPUs (AMD EPYC).", "r²SCAN+rVV10 single point (68 atoms, 50 k-points): 61 s on 16 vCPUs (AMD EPYC).", "Together these used 26 vCPU-minutes."]}}